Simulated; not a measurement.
{"material": "amorphous InGaZnO₄", "defect": "C in place of Ga", "method": "These results are calculated by density functional theory, in the hybrid HSE06 unless a key names another functional. The film is modelled by 6 periodic cells, with no surface, which were chosen from 8 for a low energy and a wide gap. First the learned potential PET-MAD-S 1.6 quenched them from the melt at about 60 K/ps, with springs to keep hot anions from pairing. r²SCAN then aged each by keeping whichever of over 100 local disturbances lowered it, and r²SCAN+rVV10 relaxed it to zero stress. Plain r²SCAN then relaxed its atoms once more. Each site is a random Ga atom of a cell. The film only relaxes about the defect, and isn't melted or annealed with it, so an impurity that was there during growth may be bonded otherwise. Our plane-wave PAW DFT code relaxed each charge at fixed volume and spin, first in r²SCAN (500 eV) from distorted starts and from the neighbouring charges' structures, and then in HSE06 (450 eV) from the best of those, at the k-point (¼, ¼, ¼), with Γ too for the band edges. Spin–orbit coupling and zero-point motion are left out. Charged cells have Kumagai and Oba's correction, and vertical levels that of Gake et al., both in our own code, with the film's dielectric constants from perturbation theory in r²SCAN, at Γ in one to three of its cells.", "known_error": "In our tests, mostly on vacancies, H and main-group guests in oxides and nitrides, a site's thermodynamic level in HSE06 moved by 0.05 eV in VASP at the same structures (root mean square), by 0.2 in a cell four times as large, and by 0.2 with 60% more starts, which moved a mean of six sites by 0.1. Most hardly moved, and a few by 1 eV or more. Those starts moved HSE06's vertical levels by 0.4 eV, and formation energies in both HSE06 and r²SCAN by 0.2, apart from two sites in Si₃N₄. Where we compared them, HSE06's gaps of such cells lay from about 1.5 eV under measured ones (SiO₂ and AlN) to about 1 over (Nb₂O₅), so whether a level near an edge is in a real film's gap isn't settled.", "check_against_measurements": "In HSE06, eleven vertical levels in amorphous oxides were 0.9 eV from measured absorption, photoemission and detrapping energies (root mean square), which misses our bar of 0.6, though an absorption also has the attraction that these leave out. The error in a change was 1.2 eV, against 2.1 for predicting none. HSE06's thermodynamic levels in two silicate glasses failed against redox potentials in melts: under 80% of pairs were in order, and changes were worse than predicting none. A melt compensates each charge and these cells don't, and the errors follow the defect's charge, by about 1 eV for each unit.", "definitions": "A level is the Fermi level at which two relaxed charges are equal in energy, whatever barrier lies between them. A vertical level keeps the atoms of its first charge, and has no attraction between electron and hole. Each method's edges are its own highest filled and lowest empty levels of the same cell with nothing added. They can be tail states, and they and the film's own traps can lie on the miscoordinated atoms that a fast quench leaves. U is the level at which a charge gains an electron less that at which it loses one. It is given only at sites where every carrier is on or beside the defect, and the spin on the C changes in both steps with no bond between anions made or broken, so its mean needn't be the difference of the mean levels. A carrier counts as spread if under about half of it lies in a sphere of 15 atoms' volume. So small a cell can't hold a shallow, hydrogen-like state. A state with no unpaired electron is spin-restricted. Each method has its own state of each charge, which is the lowest that it found, except that one with a spread carrier has to be 0.7 eV lower to count, and one with a carrier trapped elsewhere 0.5 eV. Charges that weren't tried can be lower, as the film itself can trap further carriers. A bond is any contact within 0.45 Å of the covalent radii's sum that no third atom bridges at over 80°. Formation energies have the Fermi level at the method's own valence edge, and exchange atoms with graphite and α-Ga. They leave out what the glass itself gained, where undoing the defect shows a gain. If the C held all the change, its formal valence would be the charge plus 3.", "charges_tried": ["+1", "0", "−1"], "sites": 6, "levels": [{"charges": "+1/0", "above_valence_edge_in_hse06_ev": {"mean": 3.43, "sites": 1}, "below_conduction_edge_in_hse06_ev": {"mean": -0.64, "sites": 1}, "above_valence_edge_by_site_in_hse06_ev": [null, null, null, 3.43, null, null], "above_valence_edge_in_r2scan_ev": {"mean": 2.44, "sites": 1}, "notes_on_hse06": ["At 5 of the 6 sites there is no value, as a carrier is spread over the cell at charge 0.", "At 1 of the 6 sites it lies above the conduction edge, so charge 0 is at best metastable.", "At 1 of the 6 sites a carrier lies mainly on the film's atoms beyond the defect's first neighbours at charge 0, in a trap that the film has anyway or that the defect made."]}, {"charges": "0/−1", "above_valence_edge_in_hse06_ev": {"mean": 3.01, "sites": 1}, "below_conduction_edge_in_hse06_ev": {"mean": -0.23, "sites": 1}, "above_valence_edge_by_site_in_hse06_ev": [null, null, null, 3.01, null, null], "above_valence_edge_in_r2scan_ev": {"mean": 2.19, "sites": 1}, "notes_on_hse06": ["At 3 of the 6 sites there is no value, as a carrier is spread over the cell at charge 0.", "At 2 of the 6 sites there is no value, as a carrier is spread over the cell at charge 0 and −1.", "At 1 of the 6 sites it lies above the conduction edge, so charge −1 is at best metastable.", "At 1 of the 6 sites a carrier lies mainly on the film's atoms beyond the defect's first neighbours at charge 0 and −1, in a trap that the film has anyway or that the defect made."]}, {"charges": "+1/−1", "above_valence_edge_in_hse06_ev": {"mean": 3.35, "standard_deviation": 0.2, "sites": 4}, "below_conduction_edge_in_hse06_ev": {"mean": -0.63, "standard_deviation": 0.21, "sites": 4}, "above_valence_edge_by_site_in_hse06_ev": [3.61, 3.4, 3.18, 3.22, null, null], "above_valence_edge_where_all_carriers_are_on_or_beside_the_defect_in_hse06_ev": {"mean": 3.4, "standard_deviation": 0.21, "sites": 3}, "above_valence_edge_in_r2scan_ev": {"mean": 2.38, "standard_deviation": 0.19, "sites": 4}, "notes_on_hse06": ["At 4 of the 6 sites it lies above the conduction edge, so charge −1 is at best metastable.", "At 2 of the 6 sites there is no value, as a carrier is spread over the cell at charge −1.", "At 1 of the 6 sites a carrier lies mainly on the film's atoms beyond the defect's first neighbours at charge −1, in a trap that the film has anyway or that the defect made."]}], "vertical_levels": [{"from_charge": "−1", "to_charge": "0", "above_valence_edge_in_hse06_ev": {"mean": 0.68, "standard_deviation": 0.09, "sites": 2}, "below_conduction_edge_in_hse06_ev": {"mean": 2.06, "standard_deviation": 0.04, "sites": 2}, "above_valence_edge_by_site_in_hse06_ev": [0.74, null, 0.61, null, null, null], "notes_on_hse06": ["At 4 of the 6 sites there is no value, as a carrier lay away from the defect, the orbital nearest the gap wasn't the defect's, the changed state wasn't found on it, or a calculation failed. The mean leaves such sites out."]}], "states_in_hse06": [{"charge": "+1", "sites_where_it_is_the_lowest_of_the_charges_tried_somewhere_in_the_gap": 6, "sites_by_unpaired_electrons": {"0": 6}, "bonds_of_the_added_C": {"O": {"mean_number": 3.0, "mean_length_angstrom": 1.28}}, "formation_energy_in_r2scan_ev": {"mean": 0.91, "standard_deviation": 0.28, "sites": 6}}, {"charge": "0", "sites_by_where_its_carriers_lie": {"some spread over the cell": 5, "some trapped elsewhere in the film": 1}, "sites_where_it_is_the_lowest_of_the_charges_tried_somewhere_in_the_gap": 0, "sites_by_unpaired_electrons": {"1": 1}, "sites_by_element_with_most_spin": {"In": 1}, "spin_on_the_added_C_where_the_state_has_unpaired_electrons": {"mean": 0.0, "sites": 1}, "bonds_of_the_added_C": {"O": {"mean_number": 3.0, "mean_length_angstrom": 1.28}}, "formation_energy_in_r2scan_ev": {"mean": 3.24, "sites": 1}}, {"charge": "−1", "sites_by_where_its_carriers_lie": {"on or beside the defect": 3, "some spread over the cell": 2, "some trapped elsewhere in the film": 1}, "sites_where_it_is_the_lowest_of_the_charges_tried_somewhere_in_the_gap": 0, "sites_by_unpaired_electrons": {"0": 4}, "the_guests_spin_and_bonds_are_of": "the 3 of these sites with no carrier elsewhere", "bonds_of_the_added_C": {"O": {"mean_number": 2.0, "mean_length_angstrom": 1.27}, "Zn": {"mean_number": 0.7, "mean_length_angstrom": 2.01}, "Ga": {"mean_number": 0.3, "mean_length_angstrom": 2.01}}, "formation_energy_in_r2scan_ev": {"mean": 5.76, "standard_deviation": 0.38, "sites": 4}}], "film": {"cells": 6, "atoms_in_a_cell": {"Ga": 15, "In": 15, "O": 60, "Zn": 15}, "atoms_of_all_its_cells_by_number_of_bonds_in_r2scan": {"Ga": {"4": 48, "5": 37, "6": 5}, "In": {"5": 43, "6": 47}, "O": {"2": 1, "3": 147, "4": 210, "5": 2}, "Zn": {"3": 1, "4": 60, "5": 28, "6": 1}}, "density_in_r2scan_rvv10_g_per_cm3": 6.09, "static_dielectric_constant_in_r2scan": 12.78, "electronic_dielectric_constant_in_r2scan": 4.14, "gap_in_hse06_ev": 2.69, "gap_in_r2scan_ev": 1.5, "cells_found_to_trap_one_hole_stably_with_nothing_added_in_hse06": "6 of 6", "level_of_that_hole_above_valence_edge_in_hse06_ev": {"mean": 0.62, "standard_deviation": 0.11, "sites": 6}, "cells_found_to_trap_one_electron_stably_with_nothing_added_in_hse06": "0 of 6"}, "run_times": ["a batch of r²SCAN relaxations in our DFT code, 87 runs (105 atoms): 16 to 1,146 s each on 16 vCPUs (AMD EPYC, Intel Xeon).", "a batch of r²SCAN single points in our DFT code, 6 runs (105 atoms): 10 to 14 s each on 16 vCPUs (AMD EPYC).", "a batch of HSE06 relaxations in our DFT code, 32 runs (105 atoms): 92 to 1,109 s each on 16 vCPUs (AMD EPYC).", "a batch of HSE06 single points in our DFT code, 8 runs (105 atoms): 35 to 247 s each on 16 vCPUs (AMD EPYC)."]}